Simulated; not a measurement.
{"formula": "Fr2YbInI6", "space_group": "Fm-3m", "property": "band gap", "method": {"name": "HSE06, without phonons or spin–orbit coupling", "program": "dft", "known_error": "In our tests HSE06 closed several narrow gaps, of up to 0.3 eV, and an optical one of 0.75 eV. A zero can also be false where the real crystal has a lower symmetry."}, "notes": ["The calculation keeps the crystal's symmetry, so it could miss a gap that needs orbitals or charges to order, or atoms to pair.", "The remaining notes are on the crystal's structure and ground state.", "Nearly all the compounds of Fr from which the hull is built are copies of like elements' compounds, so a missing competing phase is likelier than usual.", "r²SCAN binds trivalent Yb too weakly, by about 0.6 eV for each Yb atom beyond its usual error, and divalent YbCl₂ by 0.4, in our tests against measurement. It also puts Yb's filled 4f levels too high, which narrows the gap of a compound of divalent Yb or closes it.", "r²SCAN+rVV10 can give a metal moments that are too large, or that the real one lacks, and can choose the wrong order."], "caution": "Some of these results are doubtful; see the notes after them.", "structure": {"cell": {"a": 12.285}, "sites": [["Fr", "8c", 0.25, 0.25, 0.25], ["Yb", "4a", 0, 0, 0], ["In", "4b", 0.5, 0.5, 0.5], ["I", "24e", 0.2458, 0, 0]], "relaxed_in": "r²SCAN+rVV10", "starting_structure": "a guess, made by putting other elements into another crystal's structure, with its cell estimated from like compounds, by learned potentials and a fit to DFT's volumes"}, "values": {"band_gap_eV": 0.0}, "ground_state": {"method": "r²SCAN+rVV10", "program": "dft", "energy_above_hull_meV_per_atom": 26, "band_gap_eV": 0.0, "band_gap_with_spin_orbit_eV": 0.0, "magnetic_order": "antiferromagnetic", "kind_of_order_is_decided_in_this_method": false}, "notes_on_the_results": {"notes": ["HSE06 loses the moments that r²SCAN+rVV10 has, so its result is for a state without any.", "The remaining notes are on the crystal's structure and ground state.", "The magnetic order is undecided, since the lowest states are too close to rank with confidence.", "A distortion to a lower symmetry shifts atoms by up to 0.01 Å, which is averaged out in the structure that is given.", "With an open 4f shell on Yb, the crystal may really have a gap: in our tests r²SCAN left none in NaYbS₂, to which HSE06 gave 2.2 eV."]}, "run_times": {"this_property": ["HSE06 single point with band energies (20 atoms, 4 k-points, bands at 3 k-points, spin-polarised): 13 min on 32 vCPUs (Intel Xeon)."]}}